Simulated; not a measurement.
{"step": "Co(iPr-amd)* + H* → Co* + HiPr-amd*", "abbreviations": {"HiPr-amd": "N,N'-diisopropylacetamidine, C8H18N2", "iPr-amd": "N,N'-diisopropylacetamidinate, C8H17N2"}, "face": "CoAl(110)", "about": "Part of a network of reactions for the thermal atomic layer deposition of CoAl on itself. The slab was cut from the crystal at rev-vdW-DF2's lattice (a = 2.839 Å), and is 6.2 Å thick, with its lowest 50% of atoms held and Al and Co outermost. It's the face that NiAl and RhAl have lowest in rev-vdW-DF2, and its surface energy is 5% above that of CoAl's own lowest, (210), at the middle of the film's range of chemical potentials. In rev-vdW-DF2's tests of this slab with Cl, CO and an adatom, a finer k-mesh than the energies' moved an energy of adsorption by up to 0.02 eV (0.8%), a wider cell (where the site was the same) by 0.006 eV (0.3%), and more held layers by 0.04 eV (1.9%), where the percentages are of those energies' mean size. The clean slab has no moment in rev-vdW-DF2, but r²SCAN+rVV10 has a magnetic state that is 41 meV an atom lower, which isn't used.", "method": "Plane-wave PAW DFT in our DFT code. rev-vdW-DF2 made the structures and vibrations, from starts that learned potentials proposed, and r²SCAN+rVV10, optB88-vdW and RPBE are single points on those structures. optB88-vdW is close kin to rev-vdW-DF2, so their agreement shows little, and RPBE has no dispersion, so it binds large fragments too weakly. A star marks what is adsorbed. Each fragment is alone in its cell on a clean face, where a film that grows is crowded and rough. Energies are electronic, with no zero-point energy unless they say so. The slab is Al56Co56, with its lowest 56 atoms held, in a cell of 1.60 nm² by 25 Å, with a dipole correction. Its k-mesh is 2×2 shifted for structures and 2×2 shifted for energies, which are extrapolated from a Gaussian smearing of 0.2 eV. Each energy had a search for lower electronic states. rev-vdW-DF2's also tested for a magnet, and the other methods have spin only where it found one. Wavenumbers are with the slab held still, so by the reduced mass the stretch of a bond to one of its atoms is too low, by up to about half where that atom is much the lighter. Reactants and products are each at their lowest found, and apart, from runs that aren't among those timed here. Atoms count as bonded within 1.22 times the sum of their covalent radii plus 0.1 Å, and hollows of different stacking aren't told apart.", "search": "The learned potential PET-MAD began 32 scans, and refined the lowest. Another learned potential climbed from 32 copies of the lowest tops. DFT tried 2 of the lowest paths, and a lower one may exist. Moves between sites and conformers are taken to be faster than the step. One calculator jumped between all these structures, which is the likely cause of any warning on its trajectory's energy.", "known_errors": ["Against 15 barriers of small molecules on Ru, Rh, Ir and NiAl, derived from measurements (three are those of functionals that match molecular beams, one of them RPBE), the mean absolute error was 0.41 eV (46% of the mean size) in rev-vdW-DF2, 0.50 (55%) in r²SCAN+rVV10, 0.35 (39%) in optB88-vdW and 0.16 (18%) in RPBE. On average rev-vdW-DF2 put the 7 from the gas 0.56 eV (77%) too low, the 5 splittings on the surface 0.29 eV (31%) too low and the 3 recombinations 0.28 eV (22%) too high. In rev-vdW-DF2, 29 differences between them of over 0.2 eV (0.87 on average) were 58% off, and 86% had the right sign. So rev-vdW-DF2 missed our pass mark (0.2 eV and 25%, with differences under 50% off and 85% right in sign). RPBE met it. Trends between faces are barely tested. No measured case had a halogen, a precursor or a large ligand, or was on Mo or a silicide.", "In all 26 whole reactions that were checked against tabulated enthalpies (of metal halides, carbonyls and RuO₄), all four methods put the way from the gaseous precursor to the film too far uphill, by a mean 1.6 to 1.9 eV a molecule (47% to 57% of the mean size). Their spread doesn't show this error, and how it's shared among the steps is unknown.", "A random 162 steps were searched again on PET-MAD alone, about three times as hard and from another seed. In rev-vdW-DF2 its top was over 0.1 eV lower (about 14% of a typical barrier) in 24, and that much higher in 11. Only 10 of the lower ones were converged saddles that lead to the products, and those were at most 0.5 eV lower.", "As a test of the program alone, VASP made r²SCAN+rVV10 single points on the same structures for 1099 steps of smaller fragments without spin. Its barriers differed from our DFT code's by a mean 0.004 eV (0.6% of their mean size), and by at most 0.03."], "outcome": "The top is a saddle that was converged on DFT's forces, with a negative curvature along its mode. DFT relaxations from its two sides gave the structures before and after it. Those could stop at 0.05 eV/Å, so either may be a shelf and no true minimum. It's the highest point of a path of several stages, not all of which DFT followed.", "top_above_the_reactants_eV": {"rev-vdW-DF2": 1.54, "r²SCAN+rVV10": 1.85, "optB88-vdW": 1.51, "RPBE": 1.22, "range": "0.63 eV, 41% of their mean size (0.34 eV without RPBE)"}, "reaction_energy_eV": {"rev-vdW-DF2": 0.64, "optB88-vdW": 0.7, "RPBE": 0.8, "signs": "agree"}, "rates": {"about": "By transition-state theory, at kT/h over the highest in free energy of the top and the two sides, with no tunnelling, diffusion or count of equivalent paths. Where two fragments meet, a constant is per site, and is to be multiplied by both coverages. The adsorbate's atoms vibrate harmonically on a rigid slab, with imaginary modes and those under 50 cm⁻¹ raised to that, which understates the entropy of what is loosely bound.", "°C": [200, 300, 400], "forward": {"rev-vdW-DF2_zero_point_change_to_the_top_eV": -0.03, "rev-vdW-DF2_prefactor_over_the_top_at_300_°C_per_s": "2.5e+13", "log10_rate_constant_per_s": {"rev-vdW-DF2": [-2.7, 0.1, 2.1], "r²SCAN+rVV10": [-6.1, -2.7, -0.2], "optB88-vdW": [-2.5, 0.4, 2.3], "RPBE": [0.6, 2.9, 4.5], "range": [6.7, 5.6, 4.7], "range_without_RPBE": [3.6, 3.1, 2.5]}}, "backward": {"rev-vdW-DF2_zero_point_change_to_the_top_eV": -0.22, "rev-vdW-DF2_prefactor_over_the_top_at_300_°C_per_s": "7.7e+13", "log10_rate_constant_per_s": {"rev-vdW-DF2": [6.6, 7.9, 8.9], "r²SCAN+rVV10": [5.1, 6.7, 7.9], "optB88-vdW": [7.5, 8.7, 9.6], "RPBE": [11.7, 12.2, 12.5], "range": [6.6, 5.5, 4.6], "range_without_RPBE": [2.4, 2.0, 1.7]}}}, "in_rev-vdW-DF2": {"apart": {"Co(iPr-amd)*": "Co to 2 Al and 2 Co; N to 1 Al and 1 Co; H to 1 Co", "H*": "H to 2 Co", "Co*": "Co to 2 Al and 2 Co", "HiPr-amd*": "C to 1 Co; N to 1 Al and 1 Co; N to 1 Co"}, "along_the_path": {"before": {"eV_against_the_top_on_the_structures_mesh": -1.14, "parting_Co1–N18_Å": 1.93, "forming_N18–H29_Å": 2.88, "bonded": "Co to 2 Al and 2 Co; N to 1 Al; H to 2 Co"}, "top": {"eV_against_the_top_on_the_structures_mesh": 0.0, "parting_Co1–N18_Å": 2.05, "forming_N18–H29_Å": 1.44, "bonded": "Co to 2 Al and 2 Co; N to 1 Al; H to 1 Co"}, "after": {"eV_against_the_top_on_the_structures_mesh": -0.47, "parting_Co1–N18_Å": 2.33, "forming_N18–H29_Å": 1.05, "bonded": "Co to 2 Al and 2 Co; N to 1 Al"}}, "at_the_top": {"bonds_to_the_slab_Å": {"Co1–Co(s)": [2.21, 2.28], "Co1–Al(s)": [2.56, 2.61], "N7–Al(s)": [2.07], "H29–Co(s)": [1.78]}, "own_bonds_Å": {"C2–C6": 1.51, "C6–N7": 1.32, "N7–C8": 1.49, "C8–C10": 1.53, "C8–C14": 1.52, "Co1–N18": 2.05, "C6–N18": 1.37, "N18–C19": 1.49, "C19–C21": 1.53, "C19–C25": 1.52}, "bader_charge_e": -0.63, "bader_charges_e": {"Co1": -0.12, "C2": 0.02, "C6": 0.99, "N7": -1.3, "C8": 0.3, "C10": 0.02, "C14": 0.01, "N18": -1.06, "C19": 0.33, "C21": 0.01, "C25": 0.0}, "work_function_eV": {"clean": 5.01, "with_it": 3.76}, "d_band_centre_of_the_bonded_atoms_when_clean_eV": -0.72, "moment_of_the_cell_μB": 4.21, "largest_move_of_a_slab_atom_Å": 0.41, "wavenumbers_cm-1": "1204i 51 63 68 80 94 105 114 133 139 151 173 187 200 203 219 223 250 267 279 288 334 373 407 421 464 485 493 566 668 764 782 834 866 882 897 902 915 930 932 988 1009 1033 1095 1115 1123 1126 1156 1165 1259 1294 1303 1321 1330 1348 1349 1356 1370 1373 1414 1419 1420 1427 1430 1439 1441 1444 1446 1457 1509 2546 2904 2913 2933 2940 2940 2960 2973 2979 2994 2997 2999 3000 3010 3013 3018 3123", "structure_Å": "Co1 0.00 0.00 1.55; C2 -0.91 -2.49 4.79; H3 -1.94 -2.38 5.16; H4 -0.27 -1.79 5.35; H5 -0.59 -3.51 5.00; C6 -0.88 -2.19 3.31; N7 -0.52 -3.08 2.41; C8 0.39 -4.21 2.77; H9 0.81 -4.49 1.77; C10 1.61 -3.81 3.59; H11 2.05 -2.88 3.20; H12 2.37 -4.60 3.48; H13 1.42 -3.69 4.67; C14 -0.34 -5.46 3.26; H15 -1.13 -5.74 2.54; H16 -0.81 -5.33 4.24; H17 0.37 -6.30 3.32; N18 -1.24 -0.92 2.91; C19 -2.11 -0.11 3.81; H20 -1.73 -0.25 4.83; C21 -3.57 -0.59 3.74; H22 -4.17 -0.08 4.51; H23 -4.01 -0.35 2.76; H24 -3.66 -1.67 3.89; C25 -2.00 1.38 3.51; H26 -2.54 1.95 4.28; H27 -0.95 1.72 3.50; H28 -2.46 1.64 2.54; H29 -1.65 -0.99 1.53; Al(s) -1.08 1.78 -0.02; Al(s) 1.30 -1.56 -0.01; Co(s) -1.16 -0.76 -0.16; Co(s) 1.25 0.93 -0.12; Al(s) -1.02 -3.15 0.40"}}, "notes": ["Whatever has over nine atoms other than H is in a wider cell than the rest. Each energy is taken against its own cell's clean slab."], "doubts": ["Some of these results are doubtful; see the notes after them."], "notes_on_the_results": {"doubts": ["Co(iPr-amd)* has a moment, but r²SCAN+rVV10 would make the whole slab a magnet. So that method ran without spin, and its energy includes rev-vdW-DF2's change with spin, of -0.46 eV.", "Co(iPr-amd)* had the program's warning on its electronic state: unconfirmed state.", "Co* has a moment, but r²SCAN+rVV10 would make the whole slab a magnet. So that method ran without spin, and its energy includes rev-vdW-DF2's change with spin, of -0.68 eV.", "Co* has a moment in RPBE that differs from rev-vdW-DF2's by over 2 μB, so that energy may include the slab's own magnetism.", "Co* had the program's warning on its electronic state: unconfirmed state.", "HiPr-amd* had the program's warning on its electronic state: unconfirmed nonmagnetic state.", "The top has a moment, but r²SCAN+rVV10 would make the whole slab a magnet. So that method ran without spin, and its energy includes rev-vdW-DF2's change with spin, of -0.44 eV.", "The top has a moment in RPBE that differs from rev-vdW-DF2's by over 2 μB, so that energy may include the slab's own magnetism."]}, "run_times": ["a search for a fragment's poses with the learned potential PET-MAD (140 atoms): 1,114 s on 16 vCPUs (AMD EPYC).", "a search for a step's saddles with the learned potential PET-MAD (141 atoms): 2,946 s on 16 vCPUs (AMD EPYC).", "rev-vdW-DF2 search for a saddle and its ends in our DFT code, with the learned potential PET-MAD choosing the steps (141 atoms): 4,519 s on 16 vCPUs (Intel Xeon).", "rev-vdW-DF2 relaxation of a slab in our DFT code (112 atoms): 90 s on 16 vCPUs (AMD EPYC).", "rev-vdW-DF2 single point on a slab in our DFT code, with a search for lower electronic states, 4 runs (112 to 141 atoms): 39 to 3,108 s each on 16 vCPUs (AMD EPYC, Intel Xeon).", "r²SCAN+rVV10 single point on a slab in our DFT code, with a search for lower electronic states, 2 runs (112 to 141 atoms): 229 to 244 s each on 16 vCPUs (AMD EPYC, Intel Xeon).", "optB88-vdW single point on a slab in our DFT code, with a search for lower electronic states, 2 runs (112 to 141 atoms): 59 to 747 s each on 16 vCPUs (AMD EPYC).", "RPBE single point on a slab in our DFT code, with a search for lower electronic states, 2 runs (112 to 141 atoms): 37 to 844 s each on 16 vCPUs (AMD EPYC).", "searches for saddles and their ends with a learned potential, and not DFT (141 atoms): 24 s on one shared H100.", "rev-vdW-DF2 force constants of an adsorbate by finite differences in our DFT code, 5 runs (141 atoms): 1,257 to 4,246 s each on 16 vCPUs (AMD EPYC, Intel Xeon)."]}